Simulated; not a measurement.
{"material": "amorphous Si₂N₂O", "defect": "As in place of O", "method": "These results are calculated by density functional theory, in the hybrid HSE06 unless a key names another functional. The film is modelled by 6 periodic cells, with no surface, which were chosen from 32 for a low energy, a wide gap and few dangling bonds. First the learned potential PET-MAD-S 1.6 quenched 1 from the melt at about 60 K/ps, with springs to keep hot anions from pairing; learned NEP potentials quenched 5 from the melt at about 4 K/ps and a chosen density, with springs against gas molecules, and the learned PET-MAD-S 1.6 annealed those. r²SCAN then aged each by keeping whichever of over 100 local disturbances lowered it, and r²SCAN+rVV10 relaxed it to zero stress. Plain r²SCAN then relaxed its atoms once more. Each site is a random O atom of a cell. The film only relaxes about the defect, and isn't melted or annealed with it, so an impurity that was there during growth may be bonded otherwise. Our plane-wave PAW DFT code relaxed each charge at fixed volume and spin, first in r²SCAN (500 eV) from distorted starts and from the neighbouring charges' structures, and then in HSE06 (450 eV) from the best of those, at the k-point (¼, ¼, ¼), with Γ too for the band edges. Spin–orbit coupling and zero-point motion are left out. Charged cells have Kumagai and Oba's correction, and vertical levels that of Gake et al., both in our own code, with the film's dielectric constants from perturbation theory in r²SCAN, at Γ in one to three of its cells.", "known_error": "In our tests, mostly on vacancies, H and main-group guests in oxides and nitrides, a site's thermodynamic level in HSE06 moved by 0.05 eV in VASP at the same structures (root mean square), by 0.2 in a cell four times as large, and by 0.2 with 60% more starts, which moved a mean of six sites by 0.1. Most hardly moved, and a few by 1 eV or more. Those starts moved HSE06's vertical levels by 0.4 eV, and formation energies in both HSE06 and r²SCAN by 0.2, apart from two sites in Si₃N₄. Where we compared them, HSE06's gaps of such cells lay from about 1.5 eV under measured ones (SiO₂ and AlN) to about 1 over (Nb₂O₅), so whether a level near an edge is in a real film's gap isn't settled.", "check_against_measurements": "We found no measured level of an identified defect in an amorphous nitride. In HSE06, eleven vertical levels in amorphous oxides were 0.9 eV from measured absorption, photoemission and detrapping energies (root mean square), which misses our bar of 0.6, though an absorption also has the attraction that these leave out. The error in a change was 1.2 eV, against 2.1 for predicting none. HSE06's thermodynamic levels in two silicate glasses failed against redox potentials in melts: under 80% of pairs were in order, and changes were worse than predicting none. A melt compensates each charge and these cells don't, and the errors follow the defect's charge, by about 1 eV for each unit.", "definitions": "A level is the Fermi level at which two relaxed charges are equal in energy, whatever barrier lies between them. A vertical level keeps the atoms of its first charge, and has no attraction between electron and hole. Each method's edges are its own highest filled and lowest empty levels of the same cell with nothing added. They can be tail states, and they and the film's own traps can lie on the miscoordinated atoms that a fast quench leaves. U is the level at which a charge gains an electron less that at which it loses one. It is given only at sites where every carrier is on or beside the defect, so its mean needn't be the difference of the mean levels. A carrier counts as spread if under about half of it lies in a sphere of 15 atoms' volume. So small a cell can't hold a shallow, hydrogen-like state. A state with no unpaired electron is spin-restricted. Each method has its own state of each charge, which is the lowest that it found, except that one with a spread carrier has to be 0.7 eV lower to count, and one with a carrier trapped elsewhere 0.5 eV. Charges that weren't tried can be lower, as the film itself can trap further carriers. A bond is any contact within 0.45 Å of the covalent radii's sum that no third atom bridges at over 80°. Formation energies have the Fermi level at the method's own valence edge, and exchange atoms with black As and O₂ molecules. They leave out what the glass itself gained, where undoing the defect shows a gain. An atom's spin or share is that in its Voronoi cell.", "charges_tried": ["+1", "0", "−1"], "site": "5 of 6", "place_angstrom": [2.27, 8.54, 9.3], "bonds_of_the_O_that_was_there_in_r2scan": "Si at 1.60, Si at 1.63 Å", "the_host_cells_atoms_by_number_of_bonds_in_r2scan": {"N": {"2": 1, "3": 41, "4": 2}, "O": {"2": 22}, "Si": {"4": 43, "5": 1}}, "structure_before_relaxing_made_from_the_r2scan_host": {"lattice_angstrom": [[11.337, 0.254, -0.166], [0.25, 10.984, -0.148], [-0.163, -0.148, 10.613]], "positions_angstrom": {"N1": [8.77, 9.13, 2.86], "N2": [8.17, 6.69, 4.06], "N3": [2.21, 6.44, 2.21], "N4": [10.74, 3.15, 1.56], "N5": [10.92, 9.67, 0.27], "N6": [0.51, 2.91, 10.1], "N7": [9.17, 7.46, 9.51], "N8": [11.46, 5.09, 3.51], "N9": [9.17, 4.62, 10.14], "N10": [5.64, 9.97, 2.73], "N11": [2.77, 4.83, 10.33], "N12": [8.68, 7.69, 6.68], "N13": [3.48, 1.18, 2.65], "N14": [6.34, 8.63, 5.38], "N15": [10.79, 10.63, 2.88], "N16": [7.32, 0.22, 6.13], "N17": [9.13, 4.55, 5.44], "N18": [8.39, 0.29, 0.86], "N19": [7.36, 4.24, 8.06], "N20": [2.13, 9.41, 2.17], "N21": [6.39, 2.25, 1.66], "N22": [6.63, 4.73, 0.22], "N23": [3.69, 10.61, 0.24], "N24": [2.83, 3.4, 8.26], "N25": [6.66, 5.74, 5.85], "N26": [4.66, 9.15, 8.93], "N27": [-0.02, 8.02, 7.86], "N28": [7.24, 9.33, 8.19], "N29": [7.6, 2.59, 5.81], "N30": [10.2, 1.32, 5.37], "N31": [10.31, 1.21, 9.96], "N32": [4.44, 4.2, 2.03], "N33": [9.78, 2.94, 7.61], "N34": [3.45, 2.3, 0.21], "N35": [5.73, 0.41, 10.11], "N36": [-0.3, 5.66, 1.09], "N37": [4.19, 8.08, 0.94], "N38": [4.15, 10.43, 4.59], "N39": [1.0, 0.55, 1.45], "N40": [5.65, 1.64, 4.31], "N41": [7.08, 4.03, 3.27], "N42": [8.21, 1.09, 3.54], "N43": [3.41, 0.74, 8.56], "N44": [2.04, 3.66, 2.07], "O45": [8.64, 6.83, 1.38], "O46": [0.62, 1.98, 3.82], "O47": [2.84, 9.79, 6.75], "O48": [6.75, 6.8, 8.35], "O49": [4.02, 7.91, 3.65], "O50": [6.67, 9.06, 0.22], "O51": [5.06, 2.29, 6.97], "O52": [0.52, 1.46, 7.72], "O53": [2.73, 1.44, 6.12], "O54": [5.36, 10.58, 6.89], "O55": [0.43, 7.13, 10.02], "O56": [11.25, 7.84, 2.88], "O57": [0.29, 3.57, 5.98], "O58": [11.05, 6.5, 5.73], "O59": [10.46, 8.98, 5.14], "O60": [1.41, 10.69, 4.75], "O61": [4.72, 5.31, 7.98], "O62": [9.66, 9.9, 8.8], "O63": [2.25, 6.2, 8.05], "O64": [7.69, 2.3, 9.94], "O65": [6.42, 7.59, 2.35], "Si66": [3.5, 2.73, 1.89], "Si67": [10.39, 7.86, 6.36], "Si68": [8.01, 7.57, 2.63], "Si69": [0.58, 3.35, 2.93], "Si70": [7.11, 1.43, 0.35], "Si71": [10.76, 5.04, 5.11], "Si72": [2.3, 3.22, 9.9], "Si73": [8.93, 10.81, 2.35], "Si74": [6.29, 5.47, 7.53], "Si75": [9.74, 10.73, 10.17], "Si76": [7.59, 3.95, 9.79], "Si77": [2.58, -0.01, 1.77], "Si78": [4.69, 0.44, 3.59], "Si79": [3.08, 7.94, 2.29], "Si80": [6.16, 4.05, 1.64], "Si81": [10.33, 8.99, 3.55], "Si82": [6.17, 1.63, 5.98], "Si83": [8.44, 3.68, 6.85], "Si84": [0.15, 1.75, 0.7], "Si85": [1.32, 7.36, 8.69], "Si86": [10.75, 4.36, 0.34], "Si87": [8.49, 1.17, 5.27], "Si88": [0.49, 6.15, 2.53], "Si89": [9.52, 6.41, 0.11], "Si90": [6.78, 9.85, 6.6], "Si91": [10.94, 2.48, 6.42], "Si92": [6.19, 9.74, 9.46], "Si93": [2.82, 10.85, 5.51], "Si94": [10.83, 2.22, 8.73], "Si95": [7.42, 7.27, 5.51], "Si96": [6.92, 2.29, 3.3], "Si97": [4.01, 0.77, 10.15], "Si98": [7.69, 5.04, 4.53], "Si99": [-0.05, 0.58, 4.32], "Si100": [3.54, 8.89, 10.19], "Si101": [3.5, 2.04, 7.45], "Si102": [8.02, 7.8, 8.29], "Si103": [5.09, 9.05, 4.19], "Si104": [0.59, 9.96, 1.65], "Si105": [10.56, 8.5, 9.36], "Si106": [3.0, 5.06, 1.48], "Si107": [4.04, 10.19, 7.76], "Si108": [3.27, 5.05, 8.63], "Si109": [5.71, 8.76, 1.49], "As110": [2.27, 8.54, 9.3]}}, "gap_in_hse06_ev": 4.71, "gap_in_r2scan_ev": 3.81, "levels": [{"charges": "+1/0", "above_valence_edge_in_hse06_ev": 1.36, "below_conduction_edge_in_hse06_ev": 3.35, "above_valence_edge_in_r2scan_ev": 0.72}, {"charges": "0/−1", "above_valence_edge_in_hse06_ev": 1.95, "below_conduction_edge_in_hse06_ev": 2.76, "above_valence_edge_in_r2scan_ev": 1.45}], "vertical_levels": [{"from_charge": "+1", "to_charge": "0", "above_valence_edge_in_hse06_ev": 2.95, "below_conduction_edge_in_hse06_ev": 1.76}, {"from_charge": "0", "to_charge": "+1", "above_valence_edge_in_hse06_ev": 0.24, "below_conduction_edge_in_hse06_ev": 4.47}, {"from_charge": "0", "to_charge": "−1", "above_valence_edge_in_hse06_ev": 3.25, "below_conduction_edge_in_hse06_ev": 1.46}, {"from_charge": "−1", "to_charge": "0", "above_valence_edge_in_hse06_ev": 0.28, "below_conduction_edge_in_hse06_ev": 4.43}], "u_by_charge_in_hse06_ev": {"0": 0.59}, "states_in_hse06": [{"charge": "+1", "unpaired_electrons": 0, "carriers": "on or beside the defect", "lowest_of_the_charges_tried_at_fermi_levels": "below 1.36 eV", "formation_energy_in_r2scan_ev": 6.76, "correction_included_in_hse06_ev": 0.46, "bonds_of_the_added_As": "O at 2.08, Si at 2.22, Si at 2.27 Å", "new_bonds_between_anions": ["O55–As110 at 2.08 Å"], "other_minima": [{"uncorrected_energy_over_this_in_hse06_ev": 1.03, "unpaired_electrons": 2, "carriers": "some trapped elsewhere in the film"}], "unpaired_electrons_tried_in_either_method": [0, 2], "starts": {"HSE06": 2, "r²SCAN": 12}, "largest_force_ev_per_angstrom": 0.05, "relaxed_positions_of_atoms_that_moved_over_0.15_angstrom": {"N23": [3.91, 10.67, 0.41], "N27": [-0.29, 7.7, 7.83], "N36": [-0.22, 5.73, 0.95], "O55": [0.75, 7.58, 9.94], "O58": [10.97, 6.49, 5.57], "O63": [2.21, 6.08, 7.95], "Si67": [10.21, 7.75, 6.24], "Si85": [1.26, 7.3, 8.32], "Si100": [3.59, 8.97, 10.32], "As110": [1.65, 9.3, 9.2]}}, {"charge": "0", "unpaired_electrons": 1, "carriers": "on or beside the defect", "lowest_of_the_charges_tried_at_fermi_levels": "above 1.36 eV and below 1.95 eV", "formation_energy_in_r2scan_ev": 7.48, "bonds_of_the_added_As": "Si at 2.25, Si at 2.27 Å", "atoms_with_most_spin": [{"atom": "As110", "spin": 0.57}], "unpaired_electrons_tried_in_either_method": [1], "starts": {"HSE06": 1, "r²SCAN": 17}, "largest_force_ev_per_angstrom": 0.016, "relaxed_positions_of_atoms_that_moved_over_0.15_angstrom": {"N23": [3.93, 10.68, 0.43], "N27": [-0.25, 7.75, 7.82], "O55": [0.56, 7.25, 9.99], "O58": [10.96, 6.5, 5.57], "Si67": [10.24, 7.78, 6.27], "Si85": [1.25, 7.36, 8.5], "Si100": [3.52, 9.0, 10.3], "As110": [1.68, 9.5, 9.1]}}, {"charge": "−1", "unpaired_electrons": 0, "lowest_of_the_charges_tried_at_fermi_levels": "above 1.95 eV", "formation_energy_in_r2scan_ev": 8.93, "correction_included_in_hse06_ev": 0.03, "bonds_of_the_added_As": "Si at 2.22, Si at 2.29, Si at 2.36, Si at 2.75 Å", "unpaired_electrons_tried_in_either_method": [0], "starts": {"HSE06": 1, "r²SCAN": 8}, "largest_force_ev_per_angstrom": 0.025, "relaxed_positions_of_atoms_that_moved_over_0.15_angstrom": {"N5": [10.79, 9.57, 0.33], "N15": [10.67, 10.7, 2.99], "N23": [4.02, 10.68, 0.45], "N27": [-0.25, 7.83, 7.83], "N39": [1.13, 0.48, 1.24], "Si67": [10.26, 7.79, 6.25], "Si85": [1.18, 7.35, 8.59], "Si100": [3.64, 9.01, 10.3], "Si104": [1.05, 9.74, 0.77], "As110": [1.77, 9.47, 9.2]}}]}